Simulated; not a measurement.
{"formula": "CeAuIn", "space_group": "P-62m", "property": "relaxed structure and formation energy", "method": {"name": "r²SCAN", "program": "our DFT code", "known_error": "On alloys and other crystals with few anions or none in our tests, it missed measured formation enthalpies by 0.05 eV per atom and volumes by 1.5% on average."}, "notes": ["A learned potential took the relaxation's first steps, and DFT finished it. No distortion of lower symmetry was looked for, except any that an order of spins or orbitals brings, so the crystal may be unstable against one.", "The values with spin–orbit coupling rest on a further run, with no atom moved and the spins started along c. All the others leave it out. In our tests on six compounds, our DFT code and VASP differed by 0.01 eV per atom on average in the coupling's effect on the formation energy.", "The hull is built from a list of measured and predicted phases of these elements, in the same method. Most of those were relaxed by a learned potential and then loosely by DFT, which in a few left the potential's cell as it was.", "In our tests the cohesive energies of 22 transition metals missed by 0.4 eV per atom on average, and a compound carries its elements' errors in proportion.", "The states at the Fermi level are averaged over about 0.1 eV.", "A label such as Au1 counts that element's sites, in the structure's order.", "The formation energy is relative to fcc Ce, fcc Au and tetragonal In.", "r²SCAN leaves the 4f electron of trivalent Ce at the Fermi level, which can make an insulator a metal. A partly filled 4f shell has several states in r²SCAN, and a calculation can end in one that is up to 0.1 eV per atom above the lowest.", "r²SCAN can give a metal moments that are too large, or that the real one lacks, and can choose the wrong order.", "The moment on Ce is the spin alone, without the orbital moment, which opposes the spin and is usually larger."], "caution": "Some of these results are doubtful; see the notes after them.", "structure": {"cell": {"a": 7.766, "c": 4.269}, "sites": [["Ce", "3f", 0.4146, 0, 0], ["Au", "1a", 0, 0, 0], ["Au", "2d", "1/3", "2/3", 0.5], ["In", "3g", 0.7523, 0, 0.5]], "relaxed_in": "r²SCAN", "before_relaxation": {"source": "a measured one from the Crystallography Open Database", "space_group": "P-62m", "cell": {"a": 7.698, "c": 4.256}, "sites": [["Ce", "3f", 0.415, 0, 0], ["Au", "1a", 0, 0, 0], ["Au", "2d", "1/3", "2/3", 0.5], ["In", "3g", 0.755, 0, 0.5]]}}, "values": {"formation_energy_eV_per_atom": -0.801, "energy_above_hull_meV_per_atom": 0, "cohesive_energy_eV_per_atom": 4.07, "band_gap_eV": 0.0, "states_at_fermi_level_per_eV_per_atom": 0.49, "unenhanced_sommerfeld_coefficient_mJ_per_K2_per_mol_of_atoms": 1.15, "density_g_per_cm3": 10.1, "volume_Å3_per_atom": 24.78, "magnetic_order": "ferromagnetic", "kind_of_order_is_decided_in_this_method": false, "net_moment_μB_per_formula_unit": 1.16, "formation_energy_with_spin_orbit_eV_per_atom": -0.823, "band_gap_with_spin_orbit_eV": 0.0, "states_at_fermi_level_with_spin_orbit_per_eV_per_atom": 0.51, "dimensions_of_bonding": 3, "is_polar": false, "nearest_neighbours_Å": {"Au–In": 2.87, "Ce–Au": 3.17}, "neighbours": {"Ce": "5 Au (4 at 3.17 and 1 at 3.22 Å) and 6 In (2 at 3.38 and 4 at 3.53 Å)", "Au1": "6 In at 2.87 Å and 3 Ce at 3.22 Å", "Au2": "3 In at 2.98 Å and 6 Ce at 3.17 Å", "In": "4 Au (2 at 2.87 and 2 at 2.98 Å), 2 In at 3.33 Å and 6 Ce (2 at 3.38 and 4 at 3.53 Å)"}, "lowest_mixture_of_other_formulas": [{"formula": "Ce2Au2In", "space_group": "P4/mbm", "share_of_atoms": 0.556, "formation_energy_eV_per_atom": -0.817, "structure_is_from": "the Materials Project"}, {"formula": "CeIn3", "space_group": "Pm-3m", "share_of_atoms": 0.222, "formation_energy_eV_per_atom": -0.537, "structure_is_from": "the Materials Project"}, {"formula": "CeAu2In", "space_group": "Fm-3m", "share_of_atoms": 0.222, "formation_energy_eV_per_atom": -0.729, "structure_is_from": "the Materials Project"}], "energy_above_that_mixture_meV_per_atom": -66}, "measured": ["Measured at an unlisted temperature: a = 7.698 Å and c = 4.256 Å (Zeitschrift für Metallkunde 68, 493, 1977; COD 1510084). The relaxed volume is 2.1% larger. In the measured cell, the relaxed fractional coordinates put every atom within 0.03 Å of its measured place.", "Measured: volume 24.27 Å³/atom (diffraction)."], "notes_on_the_results": {"notes": ["One compound that might be among its lowest competing phases, Ce₂Au₃In₅ (space group Pnma, with 80 atoms in its primitive cell), went uncalculated, so the energy above the hull may be too low.", "Another structure of this formula, one built by analogy with a form of CeAuAl, in space group Pnma, lies 26 meV per atom above the crystal.", "The relaxed crystal is itself among the listed phases, one from the Materials Project, and the Materials Project or the COD lists a sample in its space group.", "The magnetic order is undecided, since the lowest states are too close to rank with confidence.", "The magnetic order is in doubt, since the runs that ranked the orders may have filled the orbitals differently."]}, "run_times": {"relaxation_and_ground_state": ["The learned potential PET-MAD, first guess at the structure, which DFT may not use (9 atoms): 15 s on 4 vCPUs (Intel Xeon).", "Our DFT code, r²SCAN single point, 7 runs (9 atoms): from 55 s (225 k-points, light settings) to 4.0 min (360 k-points, spin-polarised, light settings) on 4 vCPUs (AMD EPYC), summing to 16 min.", "Our DFT code, r²SCAN single point, 8 runs (spin-polarised): from 82 s (18 atoms, 5×5×5 k-mesh, light settings) to 18 min (18 atoms, 162 k-points, light settings) on 16 vCPUs (AMD EPYC), summing to 46 min.", "Our DFT code, r²SCAN single point (18 atoms, 240 k-points, spin-polarised): 28 min on 32 vCPUs (AMD EPYC).", "Our DFT code, r²SCAN relaxation (9 atoms, 225 k-points, spin-polarised, 8 steps): 2.2 min on 16 vCPUs (AMD EPYC).", "Our DFT code, r²SCAN single point with band energies (9 atoms, 588 k-points, bands at 116 k-points, spin-polarised): 2.3 min on 16 vCPUs (AMD EPYC).", "Our DFT code, r²SCAN single point with density of states (9 atoms, 112 k-points, 896-point k-mesh for the density of states, spin-polarised): 55 s on 16 vCPUs (AMD EPYC).", "Our DFT code, r²SCAN+SOC single point with density of states (9 atoms, 112 k-points, 896-point k-mesh for the density of states): 3.8 min on 16 vCPUs (AMD EPYC).", "Together these used 31 vCPU-hours."]}}